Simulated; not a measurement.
{"formula": "La6Ga11TaO28", "space_group": "C2", "property": "orbital make-up of the electronic states", "method": {"name": "r²SCAN, with Löwdin's projections of the states", "program": "our DFT code", "known_error": "In our tests on 61 crystals, our DFT code and VASP agreed within 0.05 eV on a centre and 1 point on a share nine times in ten, but another choice of orbitals often changes a share by 10 to 60% of itself, and typically moves a centre by 0.1 eV, or by 0.3 for an early metal's d and 0.7 for a metal's p."}, "notes": ["Our DFT code projects the states on free atoms' orbitals, made orthogonal by Löwdin's method, and our own script averages over energy, so counts and shares are approximate.", "A shell's centre is the mean energy of the middle 80% of its filled states, over all its element's atoms, and its marks are the means around their 10% and 90% points. Its count includes its share of the bonds, so a formally empty shell has one too.", "What a shell has below the lowest energy that is counted, as in the 2s bands of N, O and F, is left out, so its count can be short.", "Energies are from the valence-band top, and states are counted down to −12 eV, or −17 for Ga 4s. A shell may have gaps between its marks, so its centre is a mean and needn't be a level. Weight in a distant band can pull a mark far out, and the centre too.", "The shares of the highest filled and the lowest empty state are means over any states that are degenerate with them. Those within 0.3 eV can differ, since a flatter band nearby can outweigh that state.", "The rest of the states lies in shells that aren't named, such as most elements' outer s, or in no orbital, as between the atoms. At the lowest empty state it is so large that the named shells are a poor description. Most metals' empty p shells aren't projected on, so their neighbours' counts and shares take in part of that weight.", "The d shell of La is wide enough to take in part of the neighbours' states, so its weight in the filled states can be too high.", "The f shell of La is empty in the free atom, so its count is mixed in from other states, and its weight in the filled states depends much on the projection.", "r²SCAN puts the empty f levels of La too low, so their share of the lowest empty states can be too high.", "These states are calculated without spin–orbit coupling, which would split Ta 5d.", "The remaining notes are on the crystal's structure and ground state.", "In a wide-gap oxide of Ti, V, Nb, Ta, Mo or W, the gap in r²SCAN is typically 0 to 15% below the measured edge of absorption, by our tests."], "values": {"filled_shells": {"La 5d": {"electrons_per_atom": 1.1, "centre_eV": -2.26, "lower_mark_eV": -4.4, "upper_mark_eV": -0.8}, "La 4f": {"electrons_per_atom": 0.2, "centre_eV": -1.45, "lower_mark_eV": -3.8, "upper_mark_eV": -0.3}, "Ga 4s": {"electrons_per_atom": 0.5, "centre_eV": -5.08, "lower_mark_eV": -6.9, "upper_mark_eV": -3.2}, "Ga 4p": {"electrons_per_atom": 0.8, "centre_eV": -2.96, "lower_mark_eV": -4.6, "upper_mark_eV": -1.4}, "Ta 5d": {"electrons_per_atom": 2.3, "centre_eV": -3.73, "lower_mark_eV": -5.3, "upper_mark_eV": -1.7}, "O 2p": {"electrons_per_atom": 4.9, "centre_eV": -1.84, "lower_mark_eV": -4.4, "upper_mark_eV": -0.4}}, "shares_within_0.3_eV_of_the_valence_band_top_percent": {"O 2p": 93, "La 5d": 2, "La 4f": 1, "Ga 4p": 1, "the rest": 3}, "shares_within_0.3_eV_of_the_conduction_band_bottom_percent": {"Ta 5d": 24, "Ga 4s": 17, "O 2p": 12, "La 4f": 5, "La 5d": 4, "Ga 4p": 2, "the rest": 37}, "shares_of_the_highest_filled_state_percent": {"O 2p": 94, "La 5d": 1, "La 4f": 1, "the rest": 3}, "shares_of_the_lowest_empty_state_percent": {"Ga 4s": 19, "Ta 5d": 12, "O 2p": 10, "La 5d": 4, "La 4f": 2, "the rest": 53}}, "structure": {"cell": {"a": 17.586, "b": 8.241, "c": 10.247, "beta": 125.59}, "sites": [["La", "2a", 0, 0, 0], ["La", "2b", 0, 0.9848, 0.5], ["La", "4c", 0.21, 0.6292, 0.2093], ["La", "4c", 0.2143, 0.6295, 0.7146], ["Ga", "2a", 0, 0.4182, 0], ["Ga", "4c", 0.0039, 0.6562, 0.2447], ["Ga", "4c", 0.1188, 0.2953, 0.3632], ["Ga", "4c", 0.1218, 0.3004, 0.8782], ["Ga", "4c", 0.1642, 0.9196, 0.8987], ["Ga", "4c", 0.1687, 0.9155, 0.4028], ["Ta", "2b", 0, 0.4162, 0.5], ["O", "4c", 0.0365, 0.2375, 0.915], ["O", "4c", 0.0419, 0.2369, 0.4264], ["O", "4c", 0.0683, 0.5702, 0.453], ["O", "4c", 0.0696, 0.8007, 0.7273], ["O", "4c", 0.0731, 0.5612, 0.9513], ["O", "4c", 0.077, 0.8004, 0.2245], ["O", "4c", 0.1072, 0.4557, 0.2304], ["O", "4c", 0.1104, 0.4439, 0.7261], ["O", "4c", 0.1541, 0.1188, 0.808], ["O", "4c", 0.1553, 0.1136, 0.3063], ["O", "4c", 0.1655, 0.9138, 0.5756], ["O", "4c", 0.1684, 0.9205, 0.0786], ["O", "4c", 0.2255, 0.3365, 0.572], ["O", "4c", 0.2311, 0.3372, 0.0805]], "relaxed_in": "r²SCAN", "starting_structure": "a calculated one from the Materials Project"}, "ground_state": {"method": "r²SCAN", "program": "our DFT code", "energy_above_hull_meV_per_atom": 2, "magnetic_order": "none"}, "notes_on_the_results": {"notes": ["The remaining notes are on the crystal's structure and ground state.", "The crystal's relaxation began in space group P1 with 46 atoms in the primitive cell, and ended within 0.03 Å of the higher symmetry of space group C2."]}, "run_times": {"this_property": ["Our DFT code, r²SCAN single point with density of states (46 atoms, 36 k-points, 441-point k-mesh for the density of states): 24 min on 16 vCPUs (Intel Xeon)."]}}